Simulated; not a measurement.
{"material": "amorphous Al₀.₇Si₀.₃O₁N₀.₄₃ on GaN", "family": "amorphous insulators on GaN and silicon carbide", "design": {"channel": "GaN", "host": "Al", "guest": "Si", "share": 0.3, "nitrogen": 0.3}, "what": "one periodic stack of amorphous Al₀.₇Si₀.₃O₁N₀.₄₃ and GaN(0001), with two interfaces", "formula": "Al37Ga120H18N145O59Si16", "method": "Quenched from the melt with the learned potential PET-MAD, and partly relaxed in r²SCAN with the channel's inner planes held. The barriers use this stack's line-up, HSE06 edges for the channel, and dielectric-dependent PBE0 edges for the vibrating glass. The channel is two mirrored halves, whose backs are capped with hydrogen and face each other across a gap.", "check_against_measurements": {"summary": "Barriers for holes were compared with 18 photoemission values from three groups, mostly of simple oxides on GaN. A change of insulator within one group's values was 0.63 eV off, against 1.03 eV for predicting no change, but among the metal oxides alone it was hardly better than predicting no change. Barriers for electrons failed the same check (1.6 eV off, no better than no change), and oxynitrides, the interface's own dipole and the other properties are unchecked.", "properties": {"barrier for holes": {"bar": "missed, with an error in a change of 0.63 eV, where 0.5 was allowed and predicting no change gives 1.03", "least_change_taken_as_resolved": "0.65 eV"}}, "failed": {"barrier for electrons": "an error in a change of 1.63 eV, against a bar of 0.50 and 1.60 for predicting no change"}}, "known_limit": "Against 12 measured cases on GaN and SiC, ten of this method's conduction edges were within about 0.8 eV, as often high as low. MgO's was about 3 eV too low, and that of an oxide of Al and Ti 1.5 eV too high. So a change in the barrier for electrons between insulators was no better than predicting none.", "caveats": ["By our own rule, a cell is partly crystallised if its cations' strongest Bragg peak is over half a perfect crystal's. Glassy ones have 0.15 to 0.4 of it, and some lie between.", "The hybrid's gaps of these glasses can miss those of real films by about 2 eV either way. Silica's is 9.9 eV against a measured 8.9 (Afanas'ev and Stesmans, 2000), and MgO's barriers on GaN are 2.3 eV for holes and 0.1 for electrons, against a measured 1.2 and 2.8 (Supardan and colleagues, 2019)."], "against_photoemission": "This very pair wasn't compared. In the check's Al₂O₃ on GaN, the insulator's conduction edge over the channel's valence edge is 0.13 eV above the median of 3 series of measurements (whose values span 0.8 eV), and the barrier for holes is within 0.1 eV of the median of 2 series of measurements (whose values span 0.8 eV). Nitrogen moves the valence edge, and this design may miss by another amount.", "quench_ps": 13.8, "partly_crystallised": false, "strongest_bragg_peak_of_the_cations": 0.161, "barriers_ev": {"electrons": 3.078, "holes": -0.113}, "r2scan_gap_at_one_k_point_ev": 0.509, "largest_force_left_ev_angstrom": 0.106, "structure_from_learned_potential": {"lattice_angstrom": [[9.567, 5.524, 0.0], [-9.567, 5.524, 0.0], [0.0, 0.0, 46.547]], "sites_fractional": [["Ga", 0.0096, 0.5035, 0.6018], ["Ga", 0.174, 0.8395, 0.6041], ["Ga", 0.0071, 0.0077, 0.6022], ["Ga", 0.1747, 0.3419, 0.6023], ["Ga", 0.3395, 0.6727, 0.603], ["Ga", 0.3398, 0.1787, 0.6008], ["Ga", 0.5054, 0.5078, 0.5989], ["Ga", 0.6715, 0.8392, 0.6049], ["Ga", 0.507, 0.0077, 0.5966], ["Ga", 0.668, 0.3379, 0.6063], ["Ga", 0.8378, 0.6704, 0.5954], ["Ga", 0.8405, 0.1678, 0.6041], ["N", 0.1742, 0.6766, 0.589], ["N", 0.3386, 0.0078, 0.5892], ["N", 0.1718, 0.1753, 0.5879], ["N", 0.3363, 0.5084, 0.5872], ["N", 0.5049, 0.8387, 0.5894], ["N", 0.5076, 0.3381, 0.5878], ["N", 0.6749, 0.678, 0.588], ["N", 0.8373, 0.9997, 0.589], ["N", 0.6748, 0.1739, 0.5899], ["N", 0.8382, 0.5018, 0.5903], ["N", 0.0071, 0.8372, 0.589], ["N", 0.0033, 0.3332, 0.5888], ["Ga", 0.1681, 0.6683, 0.5471], ["Ga", 0.3327, 0.0007, 0.5463], ["Ga", 0.1671, 0.1685, 0.5465], ["Ga", 0.3324, 0.5005, 0.5462], ["Ga", 0.5003, 0.8321, 0.5466], ["Ga", 0.5013, 0.3333, 0.5465], ["Ga", 0.6666, 0.6687, 0.5458], ["Ga", 0.8336, 0.9997, 0.5474], ["Ga", 0.6698, 0.1695, 0.547], ["Ga", 0.8335, 0.498, 0.5468], ["Ga", 0.0026, 0.8355, 0.5463], ["Ga", 0.0005, 0.3324, 0.547], ["N", 0.0, 0.5, 0.5332], ["N", 0.1667, 0.8333, 0.5332], ["N", 0.0, 0.0, 0.5332], ["N", 0.1667, 0.3333, 0.5332], ["N", 0.3333, 0.6667, 0.5332], ["N", 0.3333, 0.1667, 0.5332], ["N", 0.5, 0.5, 0.5332], ["N", 0.6667, 0.8333, 0.5332], ["N", 0.5, 0.0, 0.5332], ["N", 0.6667, 0.3333, 0.5332], ["N", 0.8333, 0.6667, 0.5332], ["N", 0.8333, 0.1667, 0.5332], ["Ga", 0.0, 0.5, 0.4912], ["Ga", 0.1667, 0.8333, 0.4912], ["Ga", 0.0, 0.0, 0.4912], ["Ga", 0.1667, 0.3333, 0.4912], ["Ga", 0.3333, 0.6667, 0.4912], ["Ga", 0.3333, 0.1667, 0.4912], ["Ga", 0.5, 0.5, 0.4912], ["Ga", 0.6667, 0.8333, 0.4912], ["Ga", 0.5, 0.0, 0.4912], ["Ga", 0.6667, 0.3333, 0.4912], ["Ga", 0.8333, 0.6667, 0.4912], ["Ga", 0.8333, 0.1667, 0.4912], ["N", 0.1667, 0.6667, 0.4774], ["N", 0.3333, 1.0, 0.4774], ["N", 0.1667, 0.1667, 0.4774], ["N", 0.3333, 0.5, 0.4774], ["N", 0.5, 0.8333, 0.4774], ["N", 0.5, 0.3333, 0.4774], ["N", 0.6667, 0.6667, 0.4774], ["N", 0.8333, 1.0, 0.4774], ["N", 0.6667, 0.1667, 0.4774], ["N", 0.8333, 0.5, 0.4774], ["N", 0.0, 0.8333, 0.4774], ["N", 1.0, 0.3333, 0.4774], ["Ga", 0.1667, 0.6667, 0.4354], ["Ga", 0.3333, 1.0, 0.4354], ["Ga", 0.1667, 0.1667, 0.4354], ["Ga", 0.3333, 0.5, 0.4354], ["Ga", 0.5, 0.8333, 0.4354], ["Ga", 0.5, 0.3333, 0.4354], ["Ga", 0.6667, 0.6667, 0.4354], ["Ga", 0.8333, 1.0, 0.4354], ["Ga", 0.6667, 0.1667, 0.4354], ["Ga", 0.8333, 0.5, 0.4354], ["Ga", 0.0, 0.8333, 0.4354], ["Ga", 1.0, 0.3333, 0.4354], ["N", 0.0, 0.5, 0.4216], ["N", 0.1667, 0.8333, 0.4216], ["N", 0.0, 0.0, 0.4216], ["N", 0.1667, 0.3333, 0.4216], ["N", 0.3333, 0.6667, 0.4216], ["N", 0.3333, 0.1667, 0.4216], ["N", 0.5, 0.5, 0.4216], ["N", 0.6667, 0.8333, 0.4216], ["N", 0.5, 0.0, 0.4216], ["N", 0.6667, 0.3333, 0.4216], ["N", 0.8333, 0.6667, 0.4216], ["N", 0.8333, 0.1667, 0.4216], ["Ga", 0.0, 0.5, 0.3796], ["Ga", 0.1667, 0.8333, 0.3796], ["Ga", 0.0, 0.0, 0.3796], ["Ga", 0.1667, 0.3333, 0.3796], ["Ga", 0.3333, 0.6667, 0.3796], ["Ga", 0.3333, 0.1667, 0.3796], ["Ga", 0.5, 0.5, 0.3796], ["Ga", 0.6667, 0.8333, 0.3796], ["Ga", 0.5, 0.0, 0.3796], ["Ga", 0.6667, 0.3333, 0.3796], ["Ga", 0.8333, 0.6667, 0.3796], ["Ga", 0.8333, 0.1667, 0.3796], ["N", 0.1667, 0.6667, 0.3658], ["N", 0.3333, 1.0, 0.3658], ["N", 0.1667, 0.1667, 0.3658], ["N", 0.3333, 0.5, 0.3658], ["N", 0.5, 0.8333, 0.3658], ["N", 0.5, 0.3333, 0.3658], ["N", 0.6667, 0.6667, 0.3658], ["N", 0.8333, 1.0, 0.3658], ["N", 0.6667, 0.1667, 0.3658], ["N", 0.8333, 0.5, 0.3658], ["N", 0.0, 0.8333, 0.3658], ["N", 1.0, 0.3333, 0.3658], ["H", 0.3333, 1.0, 0.3439], ["H", 0.1667, 0.1667, 0.3439], ["H", 0.3333, 0.5, 0.3439], ["H", 0.5, 0.8333, 0.3439], ["H", 0.6667, 0.6667, 0.3439], ["H", 0.6667, 0.1667, 0.3439], ["H", 0.8333, 0.5, 0.3439], ["H", 0.0, 0.8333, 0.3439], ["H", 1.0, 0.3333, 0.3439], ["Ga", 1.0, 0.5018, 0.0013], ["Ga", 0.1723, 0.8353, 0.9988], ["Ga", 0.9935, 0.9944, 0.9994], ["Ga", 0.1623, 0.335, 0.9993], ["Ga", 0.3373, 0.6647, 0.9969], ["Ga", 0.3319, 0.172, 0.9958], ["Ga", 0.4984, 0.4966, 0.0012], ["Ga", 0.6623, 0.8383, 0.9992], ["Ga", 0.5046, 0.0038, 0.0038], ["Ga", 0.6693, 0.3333, 0.0011], ["Ga", 0.83, 0.6661, 0.0002], ["Ga", 0.8367, 0.1684, 0.0035], ["N", 0.1721, 0.6694, 0.0121], ["N", 0.334, 0.0055, 0.0127], ["N", 0.1625, 0.1655, 0.011], ["N", 0.3312, 0.4963, 0.0133], ["N", 0.4963, 0.8318, 0.0143], ["N", 0.4968, 0.3274, 0.014], ["N", 0.6644, 0.6702, 0.0131], ["N", 0.8321, 0.996, 0.0147], ["N", 0.6695, 0.17, 0.0159], ["N", 0.834, 0.504, 0.0145], ["N", 0.0014, 0.8303, 0.0126], ["N", 0.0034, 0.3371, 0.0158], ["Ga", 0.1684, 0.6676, 0.0549], ["Ga", 0.3329, 0.0016, 0.0553], ["Ga", 0.1667, 0.1669, 0.0546], ["Ga", 0.3326, 0.4996, 0.0554], ["Ga", 0.4994, 0.832, 0.0559], ["Ga", 0.4989, 0.3314, 0.0556], ["Ga", 0.6665, 0.6675, 0.0555], ["Ga", 0.8331, 0.9987, 0.0562], ["Ga", 0.6673, 0.1678, 0.057], ["Ga", 0.8336, 0.5006, 0.0562], ["Ga", 0.0004, 0.8326, 0.0553], ["Ga", 0.0012, 0.3341, 0.0567], ["N", 0.0, 0.5, 0.0695], ["N", 0.1667, 0.8333, 0.0695], ["N", 0.0, 0.0, 0.0695], ["N", 0.1667, 0.3333, 0.0695], ["N", 0.3333, 0.6667, 0.0695], ["N", 0.3333, 0.1667, 0.0695], ["N", 0.5, 0.5, 0.0695], ["N", 0.6667, 0.8333, 0.0695], ["N", 0.5, 0.0, 0.0695], ["N", 0.6667, 0.3333, 0.0695], ["N", 0.8333, 0.6667, 0.0695], ["N", 0.8333, 0.1667, 0.0695], ["Ga", 0.0, 0.5, 0.1116], ["Ga", 0.1667, 0.8333, 0.1116], ["Ga", 0.0, 0.0, 0.1116], ["Ga", 0.1667, 0.3333, 0.1116], ["Ga", 0.3333, 0.6667, 0.1116], ["Ga", 0.3333, 0.1667, 0.1116], ["Ga", 0.5, 0.5, 0.1116], ["Ga", 0.6667, 0.8333, 0.1116], ["Ga", 0.5, 0.0, 0.1116], ["Ga", 0.6667, 0.3333, 0.1116], ["Ga", 0.8333, 0.6667, 0.1116], ["Ga", 0.8333, 0.1667, 0.1116], ["N", 0.1667, 0.6667, 0.1253], ["N", 0.3333, 1.0, 0.1253], ["N", 0.1667, 0.1667, 0.1253], ["N", 0.3333, 0.5, 0.1253], ["N", 0.5, 0.8333, 0.1253], ["N", 0.5, 0.3333, 0.1253], ["N", 0.6667, 0.6667, 0.1253], ["N", 0.8333, 1.0, 0.1253], ["N", 0.6667, 0.1667, 0.1253], ["N", 0.8333, 0.5, 0.1253], ["N", 0.0, 0.8333, 0.1253], ["N", 1.0, 0.3333, 0.1253], ["Ga", 0.1667, 0.6667, 0.1674], ["Ga", 0.3333, 1.0, 0.1674], ["Ga", 0.1667, 0.1667, 0.1674], ["Ga", 0.3333, 0.5, 0.1674], ["Ga", 0.5, 0.8333, 0.1674], ["Ga", 0.5, 0.3333, 0.1674], ["Ga", 0.6667, 0.6667, 0.1674], ["Ga", 0.8333, 1.0, 0.1674], ["Ga", 0.6667, 0.1667, 0.1674], ["Ga", 0.8333, 0.5, 0.1674], ["Ga", 0.0, 0.8333, 0.1674], ["Ga", 1.0, 0.3333, 0.1674], ["N", 0.0, 0.5, 0.1811], ["N", 0.1667, 0.8333, 0.1811], ["N", 0.0, 0.0, 0.1811], ["N", 0.1667, 0.3333, 0.1811], ["N", 0.3333, 0.6667, 0.1811], ["N", 0.3333, 0.1667, 0.1811], ["N", 0.5, 0.5, 0.1811], ["N", 0.6667, 0.8333, 0.1811], ["N", 0.5, 0.0, 0.1811], ["N", 0.6667, 0.3333, 0.1811], ["N", 0.8333, 0.6667, 0.1811], ["N", 0.8333, 0.1667, 0.1811], ["Ga", 0.0, 0.5, 0.2232], ["Ga", 0.1667, 0.8333, 0.2232], ["Ga", 0.0, 0.0, 0.2232], ["Ga", 0.1667, 0.3333, 0.2232], ["Ga", 0.3333, 0.6667, 0.2232], ["Ga", 0.3333, 0.1667, 0.2232], ["Ga", 0.5, 0.5, 0.2232], ["Ga", 0.6667, 0.8333, 0.2232], ["Ga", 0.5, 0.0, 0.2232], ["Ga", 0.6667, 0.3333, 0.2232], ["Ga", 0.8333, 0.6667, 0.2232], ["Ga", 0.8333, 0.1667, 0.2232], ["N", 0.1667, 0.6667, 0.2369], ["N", 0.3333, 1.0, 0.2369], ["N", 0.1667, 0.1667, 0.2369], ["N", 0.3333, 0.5, 0.2369], ["N", 0.5, 0.8333, 0.2369], ["N", 0.5, 0.3333, 0.2369], ["N", 0.6667, 0.6667, 0.2369], ["N", 0.8333, 1.0, 0.2369], ["N", 0.6667, 0.1667, 0.2369], ["N", 0.8333, 0.5, 0.2369], ["N", 0.0, 0.8333, 0.2369], ["N", 1.0, 0.3333, 0.2369], ["H", 0.3333, 1.0, 0.2589], ["H", 0.1667, 0.1667, 0.2589], ["H", 0.3333, 0.5, 0.2589], ["H", 0.5, 0.8333, 0.2589], ["H", 0.6667, 0.6667, 0.2589], ["H", 0.6667, 0.1667, 0.2589], ["H", 0.8333, 0.5, 0.2589], ["H", 0.0, 0.8333, 0.2589], ["H", 1.0, 0.3333, 0.2589], ["O", 0.6072, 0.8924, 0.7967], ["Si", 0.9679, 0.3284, 0.9509], ["O", 0.2832, 0.2156, 0.7323], ["Al", 0.9674, 0.9386, 0.8819], ["Al", 0.1976, 0.8363, 0.6853], ["O", 0.3663, 0.4309, 0.9162], ["O", 0.4622, 0.7934, 0.9086], ["O", 0.291, 0.5963, 0.8025], ["N", 0.6149, 0.4491, 0.9133], ["N", 0.9414, 0.5462, 0.8917], ["Si", 0.5114, 0.7548, 0.9384], ["Al", 0.4981, 0.8193, 0.6746], ["O", 0.7767, 0.7091, 0.7081], ["O", 0.5412, 0.589, 0.8734], ["Al", 0.3197, 0.6275, 0.7145], ["Al", 0.6909, 0.571, 0.7653], ["Al", 0.7946, 0.8178, 0.9419], ["N", 0.3504, 0.8184, 0.6963], ["Si", 0.8644, 0.1329, 0.7441], ["N", 0.8466, 0.1774, 0.9643], ["O", 0.574, 0.2367, 0.7073], ["O", 0.1183, 0.936, 0.9046], ["O", 0.1349, 0.3513, 0.9572], ["O", 0.659, 0.3236, 0.6441], ["Al", 0.2928, 0.0007, 0.8818], ["Si", 0.0476, 0.2493, 0.8524], ["Al", 0.837, 0.2721, 0.8028], ["N", 0.9596, 0.797, 0.8583], ["O", 0.0026, 0.3595, 0.8647], ["O", 0.7573, 0.7548, 0.7719], ["Si", 0.9585, 0.6013, 0.7816], ["Si", 0.2472, 0.881, 0.7763], ["Si", 0.1898, 0.0311, 0.6548], ["O", 0.0087, 0.9284, 0.7373], ["Al", 0.0818, 0.8818, 0.8265], ["Al", 0.8155, 0.6571, 0.8337], ["O", 0.8436, 0.8669, 0.9076], ["Al", 0.3808, 0.0207, 0.9484], ["O", 0.4607, 0.7485, 0.8456], ["O", 0.1823, 0.5296, 0.9054], ["O", 0.0228, 0.1791, 0.7555], ["Al", 0.2317, 0.5994, 0.7677], ["O", 0.5121, 0.5143, 0.6364], ["O", 0.3383, 0.67, 0.6437], ["Al", 0.2587, 0.4966, 0.9348], ["O", 0.7264, 0.4885, 0.8505], ["O", 0.5575, 0.0256, 0.7415], ["Al", 0.4258, 0.7804, 0.8069], ["N", 0.2064, 0.0084, 0.6889], ["O", 0.2066, 0.8782, 0.9583], ["O", 0.333, 0.1925, 0.8883], ["N", 0.2204, 0.3238, 0.8471], ["O", 0.6924, 0.4999, 0.7984], ["O", 0.9314, 0.4485, 0.7912], ["O", 0.9344, 0.9722, 0.7982], ["Al", 0.2995, 0.2119, 0.8508], ["O", 0.9606, 0.2217, 0.8192], ["Si", 0.398, 0.8861, 0.7312], ["N", 0.8634, 0.2424, 0.7186], ["Al", 0.6399, 0.3688, 0.6784], ["Al", 0.1918, 0.0271, 0.7266], ["O", 0.1422, 0.9354, 0.7875], ["Al", 0.0462, 0.1597, 0.794], ["N", 0.4763, 0.0046, 0.8635], ["Al", 0.0426, 0.3924, 0.7144], ["O", 0.6707, 0.0614, 0.9106], ["O", 0.2044, 0.8885, 0.6433], ["N", 0.3099, 0.1468, 0.9523], ["Al", 0.4007, 0.8198, 0.8761], ["O", 0.6908, 0.3672, 0.962], ["Al", 0.2972, 0.4327, 0.8145], ["N", 0.1742, 0.5093, 0.6893], ["O", 0.1375, 0.6949, 0.7754], ["N", 0.6441, 0.1989, 0.8096], ["O", 0.9936, 0.4772, 0.9628], ["O", 0.4286, 0.0534, 0.9124], ["O", 0.4898, 0.6741, 0.6965], ["O", 0.4769, 0.5421, 0.8191], ["Al", 0.5958, 0.0468, 0.7822], ["O", 0.8673, 0.9744, 0.6821], ["O", 0.06, 0.5035, 0.6385], ["Si", 0.6596, 0.4844, 0.9498], ["Al", 0.4677, 0.3162, 0.7218], ["Si", 0.1955, 0.518, 0.6544], ["Al", 0.6307, 0.3585, 0.8215], ["Al", 0.746, 0.8583, 0.7988], ["N", 0.6317, 0.0079, 0.6815], ["N", 0.188, 0.4586, 0.7419], ["O", 0.992, 0.0956, 0.8667], ["N", 0.2406, 0.0203, 0.8436], ["O", 0.8526, 0.1376, 0.6417], ["N", 0.6644, 0.8712, 0.9576], ["Si", 0.5443, 0.6569, 0.8432], ["Al", 0.2165, 0.3122, 0.7526], ["O", 0.5257, 0.0236, 0.9635], ["N", 0.8807, 0.6206, 0.7509], ["N", 0.284, 0.9402, 0.7425], ["N", 0.5472, 0.4841, 0.7409], ["O", 0.2255, 0.3871, 0.6428], ["Si", 0.0212, 0.4476, 0.8944], ["Al", 0.046, 0.731, 0.8835], ["O", 0.0351, 0.717, 0.6998], ["O", 0.7085, 0.7529, 0.8318], ["O", 0.9414, 0.319, 0.917], ["O", 0.3197, 0.1886, 0.6415], ["Al", 0.5778, 0.5798, 0.7066], ["Al", 0.7481, 0.4415, 0.8861], ["Al", 0.8594, 0.8967, 0.7147], ["O", 0.7937, 0.4915, 0.6951], ["O", 0.9728, 0.9419, 0.9594], ["Al", 0.1307, 0.9768, 0.9425], ["O", 0.6521, 0.8578, 0.644], ["N", 0.3892, 0.9275, 0.7987], ["O", 0.7889, 0.1452, 0.774], ["Al", 0.3856, 0.3749, 0.6551], ["O", 0.5955, 0.6744, 0.9259], ["O", 0.7852, 0.6516, 0.958], ["Al", 0.9514, 0.8396, 0.7725], ["Al", 0.6621, 0.1367, 0.7098], ["Si", 0.8808, 0.6318, 0.7133], ["O", 0.2293, 0.8015, 0.8796], ["Si", 0.765, 0.0082, 0.6635], ["Al", 0.3884, 0.2768, 0.9218], ["Si", 0.5778, 0.1033, 0.8915], ["O", 0.5135, 0.4614, 0.9632], ["O", 0.0513, 0.0104, 0.6394], ["O", 0.6651, 0.2632, 0.8828], ["N", 0.3756, 0.742, 0.7488], ["Al", 0.6913, 0.0492, 0.9469], ["Si", 0.5301, 0.5391, 0.9056], ["N", 0.95, 0.7147, 0.8055], ["N", 0.2289, 0.2889, 0.79], ["Al", 0.441, 0.0745, 0.8296], ["N", 0.4927, 0.4054, 0.6864], ["O", 0.7856, 0.9697, 0.737], ["O", 0.4587, 0.2527, 0.8328], ["N", 0.3691, 0.6477, 0.9577]]}, "structure_after_r2scan": {"lattice_angstrom": [[9.567, 5.524, 0.0], [-9.567, 5.524, 0.0], [0.0, 0.0, 46.547]], "sites_fractional": [["Ga", 0.0065, 0.4997, 0.6021], ["Ga", 0.1708, 0.8355, 0.6044], ["Ga", 0.0044, 0.0043, 0.6027], ["Ga", 0.1718, 0.3382, 0.6028], ["Ga", 0.3362, 0.6685, 0.6038], ["Ga", 0.3368, 0.1743, 0.6017], ["Ga", 0.5017, 0.5031, 0.5995], ["Ga", 0.6687, 0.8359, 0.6053], ["Ga", 0.5047, 0.005, 0.598], ["Ga", 0.6637, 0.3326, 0.6065], ["Ga", 0.8352, 0.6677, 0.5966], ["Ga", 0.8375, 0.1634, 0.6049], ["N", 0.1718, 0.6731, 0.5891], ["N", 0.3363, 0.0046, 0.5894], ["N", 0.1698, 0.1721, 0.5882], ["N", 0.3335, 0.5053, 0.5874], ["N", 0.5019, 0.8354, 0.5897], ["N", 0.5041, 0.3338, 0.5878], ["N", 0.6716, 0.6737, 0.5884], ["N", 0.8349, 0.9965, 0.5891], ["N", 0.673, 0.1704, 0.59], ["N", 0.8351, 0.4986, 0.5905], ["N", 0.0045, 0.8339, 0.589], ["N", 0.0005, 0.3291, 0.589], ["Ga", 0.168, 0.6681, 0.5475], ["Ga", 0.3329, 0.0007, 0.5468], ["Ga", 0.167, 0.1683, 0.5469], ["Ga", 0.3321, 0.5003, 0.5465], ["Ga", 0.4999, 0.8321, 0.547], ["Ga", 0.5008, 0.3328, 0.5468], ["Ga", 0.6665, 0.6685, 0.5463], ["Ga", 0.8334, 0.9996, 0.5477], ["Ga", 0.6693, 0.1687, 0.5474], ["Ga", 0.8333, 0.4979, 0.5472], ["Ga", 0.002, 0.8349, 0.5467], ["Ga", 0.0002, 0.3317, 0.5474], ["N", 0.0, 0.5, 0.5332], ["N", 0.1667, 0.8333, 0.5332], ["N", 0.0, 0.0, 0.5332], ["N", 0.1667, 0.3333, 0.5332], ["N", 0.3333, 0.6667, 0.5332], ["N", 0.3333, 0.1667, 0.5332], ["N", 0.5, 0.5, 0.5332], ["N", 0.6667, 0.8333, 0.5332], ["N", 0.5, 0.0, 0.5332], ["N", 0.6667, 0.3333, 0.5332], ["N", 0.8333, 0.6667, 0.5332], ["N", 0.8333, 0.1667, 0.5332], ["Ga", 0.0, 0.5, 0.4912], ["Ga", 0.1667, 0.8333, 0.4912], ["Ga", 0.0, 0.0, 0.4912], ["Ga", 0.1667, 0.3333, 0.4912], ["Ga", 0.3333, 0.6667, 0.4912], ["Ga", 0.3333, 0.1667, 0.4912], ["Ga", 0.5, 0.5, 0.4912], ["Ga", 0.6667, 0.8333, 0.4912], ["Ga", 0.5, 0.0, 0.4912], ["Ga", 0.6667, 0.3333, 0.4912], ["Ga", 0.8333, 0.6667, 0.4912], ["Ga", 0.8333, 0.1667, 0.4912], ["N", 0.1667, 0.6667, 0.4774], ["N", 0.3333, 1.0, 0.4774], ["N", 0.1667, 0.1667, 0.4774], ["N", 0.3333, 0.5, 0.4774], ["N", 0.5, 0.8333, 0.4774], ["N", 0.5, 0.3333, 0.4774], ["N", 0.6667, 0.6667, 0.4774], ["N", 0.8333, 1.0, 0.4774], ["N", 0.6667, 0.1667, 0.4774], ["N", 0.8333, 0.5, 0.4774], ["N", 0.0, 0.8333, 0.4774], ["N", 1.0, 0.3333, 0.4774], ["Ga", 0.1667, 0.6667, 0.4354], ["Ga", 0.3333, 1.0, 0.4354], ["Ga", 0.1667, 0.1667, 0.4354], ["Ga", 0.3333, 0.5, 0.4354], ["Ga", 0.5, 0.8333, 0.4354], ["Ga", 0.5, 0.3333, 0.4354], ["Ga", 0.6667, 0.6667, 0.4354], ["Ga", 0.8333, 1.0, 0.4354], ["Ga", 0.6667, 0.1667, 0.4354], ["Ga", 0.8333, 0.5, 0.4354], ["Ga", 0.0, 0.8333, 0.4354], ["Ga", 1.0, 0.3333, 0.4354], ["N", 0.0, 0.5, 0.4216], ["N", 0.1667, 0.8333, 0.4216], ["N", 0.0, 0.0, 0.4216], ["N", 0.1667, 0.3333, 0.4216], ["N", 0.3333, 0.6667, 0.4216], ["N", 0.3333, 0.1667, 0.4216], ["N", 0.5, 0.5, 0.4216], ["N", 0.6667, 0.8333, 0.4216], ["N", 0.5, 0.0, 0.4216], ["N", 0.6667, 0.3333, 0.4216], ["N", 0.8333, 0.6667, 0.4216], ["N", 0.8333, 0.1667, 0.4216], ["Ga", 0.0, 0.5, 0.3796], ["Ga", 0.1667, 0.8333, 0.3796], ["Ga", 0.0, 0.0, 0.3796], ["Ga", 0.1667, 0.3333, 0.3796], ["Ga", 0.3333, 0.6667, 0.3796], ["Ga", 0.3333, 0.1667, 0.3796], ["Ga", 0.5, 0.5, 0.3796], ["Ga", 0.6667, 0.8333, 0.3796], ["Ga", 0.5, 0.0, 0.3796], ["Ga", 0.6667, 0.3333, 0.3796], ["Ga", 0.8333, 0.6667, 0.3796], ["Ga", 0.8333, 0.1667, 0.3796], ["N", 0.1667, 0.6667, 0.3658], ["N", 0.3333, 1.0, 0.3658], ["N", 0.1667, 0.1667, 0.3658], ["N", 0.3333, 0.5, 0.3658], ["N", 0.5, 0.8333, 0.3658], ["N", 0.5, 0.3333, 0.3658], ["N", 0.6667, 0.6667, 0.3658], ["N", 0.8333, 1.0, 0.3658], ["N", 0.6667, 0.1667, 0.3658], ["N", 0.8333, 0.5, 0.3658], ["N", 0.0, 0.8333, 0.3658], ["N", 1.0, 0.3333, 0.3658], ["H", 0.3333, 1.0, 0.3439], ["H", 0.1667, 0.1667, 0.3439], ["H", 0.3333, 0.5, 0.3439], ["H", 0.5, 0.8333, 0.3439], ["H", 0.6667, 0.6667, 0.3439], ["H", 0.6667, 0.1667, 0.3439], ["H", 0.8333, 0.5, 0.3439], ["H", 0.0, 0.8333, 0.3439], ["H", 1.0, 0.3333, 0.3439], ["Ga", 0.9969, 0.499, 0.0011], ["Ga", 0.1686, 0.8326, 0.9991], ["Ga", 0.9905, 0.9921, 0.9993], ["Ga", 0.1596, 0.3332, 0.9992], ["Ga", 0.3344, 0.662, 0.9969], ["Ga", 0.329, 0.1699, 0.9956], ["Ga", 0.4961, 0.4948, 0.0016], ["Ga", 0.6592, 0.8362, 0.9991], ["Ga", 0.5016, 0.0017, 0.0039], ["Ga", 0.6663, 0.331, 0.0013], ["Ga", 0.8273, 0.6634, 0.0], ["Ga", 0.8337, 0.1659, 0.0036], ["N", 0.169, 0.6669, 0.0123], ["N", 0.3311, 0.0036, 0.0129], ["N", 0.1599, 0.1636, 0.0111], ["N", 0.3287, 0.4942, 0.0135], ["N", 0.4936, 0.8299, 0.0144], ["N", 0.4943, 0.3251, 0.0143], ["N", 0.6627, 0.6685, 0.0133], ["N", 0.8296, 0.9936, 0.0148], ["N", 0.6666, 0.168, 0.016], ["N", 0.8316, 0.502, 0.0145], ["N", 0.9984, 0.8281, 0.0128], ["N", 0.0009, 0.335, 0.0159], ["Ga", 0.1681, 0.6672, 0.0548], ["Ga", 0.3327, 0.0015, 0.0552], ["Ga", 0.1664, 0.1668, 0.0545], ["Ga", 0.3322, 0.4993, 0.0554], ["Ga", 0.4991, 0.8318, 0.0559], ["Ga", 0.4985, 0.331, 0.0556], ["Ga", 0.6663, 0.6675, 0.0554], ["Ga", 0.8329, 0.9984, 0.0561], ["Ga", 0.6669, 0.1676, 0.057], ["Ga", 0.8334, 0.5007, 0.056], ["Ga", 0.9999, 0.8322, 0.0553], ["Ga", 0.0011, 0.3341, 0.0567], ["N", 0.0, 0.5, 0.0695], ["N", 0.1667, 0.8333, 0.0695], ["N", 0.0, 0.0, 0.0695], ["N", 0.1667, 0.3333, 0.0695], ["N", 0.3333, 0.6667, 0.0695], ["N", 0.3333, 0.1667, 0.0695], ["N", 0.5, 0.5, 0.0695], ["N", 0.6667, 0.8333, 0.0695], ["N", 0.5, 0.0, 0.0695], ["N", 0.6667, 0.3333, 0.0695], ["N", 0.8333, 0.6667, 0.0695], ["N", 0.8333, 0.1667, 0.0695], ["Ga", 0.0, 0.5, 0.1116], ["Ga", 0.1667, 0.8333, 0.1116], ["Ga", 0.0, 0.0, 0.1116], ["Ga", 0.1667, 0.3333, 0.1116], ["Ga", 0.3333, 0.6667, 0.1116], ["Ga", 0.3333, 0.1667, 0.1116], ["Ga", 0.5, 0.5, 0.1116], ["Ga", 0.6667, 0.8333, 0.1116], ["Ga", 0.5, 0.0, 0.1116], ["Ga", 0.6667, 0.3333, 0.1116], ["Ga", 0.8333, 0.6667, 0.1116], ["Ga", 0.8333, 0.1667, 0.1116], ["N", 0.1667, 0.6667, 0.1253], ["N", 0.3333, 1.0, 0.1253], ["N", 0.1667, 0.1667, 0.1253], ["N", 0.3333, 0.5, 0.1253], ["N", 0.5, 0.8333, 0.1253], ["N", 0.5, 0.3333, 0.1253], ["N", 0.6667, 0.6667, 0.1253], ["N", 0.8333, 1.0, 0.1253], ["N", 0.6667, 0.1667, 0.1253], ["N", 0.8333, 0.5, 0.1253], ["N", 0.0, 0.8333, 0.1253], ["N", 1.0, 0.3333, 0.1253], ["Ga", 0.1667, 0.6667, 0.1674], ["Ga", 0.3333, 1.0, 0.1674], ["Ga", 0.1667, 0.1667, 0.1674], ["Ga", 0.3333, 0.5, 0.1674], ["Ga", 0.5, 0.8333, 0.1674], ["Ga", 0.5, 0.3333, 0.1674], ["Ga", 0.6667, 0.6667, 0.1674], ["Ga", 0.8333, 1.0, 0.1674], ["Ga", 0.6667, 0.1667, 0.1674], ["Ga", 0.8333, 0.5, 0.1674], ["Ga", 0.0, 0.8333, 0.1674], ["Ga", 1.0, 0.3333, 0.1674], ["N", 0.0, 0.5, 0.1811], ["N", 0.1667, 0.8333, 0.1811], ["N", 0.0, 0.0, 0.1811], ["N", 0.1667, 0.3333, 0.1811], ["N", 0.3333, 0.6667, 0.1811], ["N", 0.3333, 0.1667, 0.1811], ["N", 0.5, 0.5, 0.1811], ["N", 0.6667, 0.8333, 0.1811], ["N", 0.5, 0.0, 0.1811], ["N", 0.6667, 0.3333, 0.1811], ["N", 0.8333, 0.6667, 0.1811], ["N", 0.8333, 0.1667, 0.1811], ["Ga", 0.0, 0.5, 0.2232], ["Ga", 0.1667, 0.8333, 0.2232], ["Ga", 0.0, 0.0, 0.2232], ["Ga", 0.1667, 0.3333, 0.2232], ["Ga", 0.3333, 0.6667, 0.2232], ["Ga", 0.3333, 0.1667, 0.2232], ["Ga", 0.5, 0.5, 0.2232], ["Ga", 0.6667, 0.8333, 0.2232], ["Ga", 0.5, 0.0, 0.2232], ["Ga", 0.6667, 0.3333, 0.2232], ["Ga", 0.8333, 0.6667, 0.2232], ["Ga", 0.8333, 0.1667, 0.2232], ["N", 0.1667, 0.6667, 0.2369], ["N", 0.3333, 1.0, 0.2369], ["N", 0.1667, 0.1667, 0.2369], ["N", 0.3333, 0.5, 0.2369], ["N", 0.5, 0.8333, 0.2369], ["N", 0.5, 0.3333, 0.2369], ["N", 0.6667, 0.6667, 0.2369], ["N", 0.8333, 1.0, 0.2369], ["N", 0.6667, 0.1667, 0.2369], ["N", 0.8333, 0.5, 0.2369], ["N", 0.0, 0.8333, 0.2369], ["N", 1.0, 0.3333, 0.2369], ["H", 0.3333, 1.0, 0.2589], ["H", 0.1667, 0.1667, 0.2589], ["H", 0.3333, 0.5, 0.2589], ["H", 0.5, 0.8333, 0.2589], ["H", 0.6667, 0.6667, 0.2589], ["H", 0.6667, 0.1667, 0.2589], ["H", 0.8333, 0.5, 0.2589], ["H", 0.0, 0.8333, 0.2589], ["H", 1.0, 0.3333, 0.2589], ["O", 0.5942, 0.8783, 0.7965], ["Si", 0.9617, 0.3222, 0.951], ["O", 0.2726, 0.2025, 0.7331], ["Al", 0.9565, 0.9248, 0.8814], ["Al", 0.1866, 0.8247, 0.6865], ["O", 0.3595, 0.4245, 0.9168], ["O", 0.4536, 0.7815, 0.9082], ["O", 0.2793, 0.583, 0.803], ["N", 0.6057, 0.4406, 0.9138], ["N", 0.9303, 0.5343, 0.8926], ["Si", 0.504, 0.7481, 0.9382], ["Al", 0.4864, 0.8064, 0.6757], ["O", 0.765, 0.6957, 0.7086], ["O", 0.5368, 0.5869, 0.8742], ["Al", 0.3067, 0.6127, 0.7154], ["Al", 0.6805, 0.557, 0.7656], ["Al", 0.7857, 0.8094, 0.9419], ["N", 0.3389, 0.8053, 0.6967], ["Si", 0.8529, 0.1201, 0.7444], ["N", 0.8399, 0.1716, 0.9645], ["O", 0.5623, 0.2237, 0.7076], ["O", 0.1087, 0.9234, 0.9047], ["O", 0.1295, 0.3475, 0.9579], ["O", 0.6436, 0.3086, 0.6441], ["Al", 0.2825, 0.9877, 0.8817], ["Si", 0.0339, 0.2355, 0.8528], ["Al", 0.8233, 0.2584, 0.8031], ["N", 0.9472, 0.7812, 0.8584], ["O", 0.9893, 0.3467, 0.8649], ["O", 0.7474, 0.741, 0.7718], ["Si", 0.9466, 0.5877, 0.7815], ["Si", 0.2347, 0.8674, 0.7766], ["Si", 0.1821, 0.0205, 0.6555], ["O", 0.9968, 0.9138, 0.7376], ["Al", 0.0716, 0.8666, 0.8268], ["Al", 0.802, 0.641, 0.833], ["O", 0.8368, 0.8559, 0.9079], ["Al", 0.3735, 0.0139, 0.9484], ["O", 0.4493, 0.7364, 0.8454], ["O", 0.1721, 0.5196, 0.9053], ["O", 0.0111, 0.1658, 0.7554], ["Al", 0.2189, 0.5846, 0.7682], ["O", 0.5046, 0.502, 0.6368], ["O", 0.3312, 0.6608, 0.6441], ["Al", 0.2513, 0.491, 0.9345], ["O", 0.7142, 0.4748, 0.8508], ["O", 0.5449, 0.0117, 0.7418], ["Al", 0.4133, 0.7671, 0.8068], ["N", 0.1952, 0.9964, 0.6894], ["O", 0.2001, 0.8729, 0.9589], ["O", 0.3221, 0.1806, 0.8885], ["N", 0.2068, 0.3097, 0.8482], ["O", 0.6805, 0.4881, 0.799], ["O", 0.9202, 0.4355, 0.7919], ["O", 0.9205, 0.9601, 0.7979], ["Al", 0.2861, 0.1978, 0.8509], ["O", 0.9469, 0.2084, 0.8197], ["Si", 0.3856, 0.8719, 0.7318], ["N", 0.8512, 0.2299, 0.7191], ["Al", 0.6264, 0.3544, 0.6788], ["Al", 0.1803, 0.0148, 0.7274], ["O", 0.1312, 0.9231, 0.788], ["Al", 0.0327, 0.1477, 0.7942], ["N", 0.4657, 0.9927, 0.8636], ["Al", 0.0311, 0.3781, 0.7149], ["O", 0.6608, 0.05, 0.9107], ["O", 0.1969, 0.8798, 0.6434], ["N", 0.3037, 0.1406, 0.9525], ["Al", 0.39, 0.8075, 0.8758], ["O", 0.6836, 0.3612, 0.9624], ["Al", 0.2825, 0.4176, 0.8155], ["N", 0.1629, 0.4954, 0.6897], ["O", 0.1258, 0.6819, 0.7757], ["N", 0.6311, 0.1854, 0.8098], ["O", 0.986, 0.4708, 0.9628], ["O", 0.4179, 0.04, 0.9125], ["O", 0.478, 0.6606, 0.6972], ["O", 0.4622, 0.5237, 0.8207], ["Al", 0.5833, 0.0337, 0.7826], ["O", 0.8575, 0.9612, 0.6825], ["O", 0.0533, 0.4961, 0.6386], ["Si", 0.6522, 0.4777, 0.9499], ["Al", 0.456, 0.3035, 0.7225], ["Si", 0.1873, 0.5091, 0.6552], ["Al", 0.6172, 0.3447, 0.8216], ["Al", 0.7332, 0.8448, 0.7982], ["N", 0.6209, 0.9947, 0.6819], ["N", 0.176, 0.4452, 0.7422], ["O", 0.9763, 0.0812, 0.8672], ["N", 0.2285, 0.0066, 0.8441], ["O", 0.8432, 0.1264, 0.6422], ["N", 0.6574, 0.8652, 0.9578], ["Si", 0.5336, 0.6455, 0.8432], ["Al", 0.2049, 0.2987, 0.7533], ["O", 0.5197, 0.0196, 0.9639], ["N", 0.8671, 0.6007, 0.7507], ["N", 0.2712, 0.926, 0.7427], ["N", 0.536, 0.4705, 0.7416], ["O", 0.2187, 0.3789, 0.6428], ["Si", 0.0107, 0.4368, 0.8943], ["Al", 0.0355, 0.718, 0.8834], ["O", 0.022, 0.704, 0.6996], ["O", 0.6965, 0.7391, 0.8312], ["O", 0.9343, 0.3089, 0.9173], ["O", 0.3123, 0.179, 0.642], ["Al", 0.5661, 0.5667, 0.7076], ["Al", 0.7383, 0.4303, 0.8862], ["Al", 0.8479, 0.8833, 0.7154], ["O", 0.7821, 0.4794, 0.6943], ["O", 0.9661, 0.9353, 0.9599], ["Al", 0.1214, 0.9672, 0.9421], ["O", 0.6461, 0.8469, 0.6442], ["N", 0.3771, 0.9149, 0.7991], ["O", 0.7774, 0.1318, 0.7743], ["Al", 0.3768, 0.3647, 0.6558], ["O", 0.5889, 0.6664, 0.9268], ["O", 0.7793, 0.6452, 0.9585], ["Al", 0.9414, 0.829, 0.7733], ["Al", 0.6504, 0.1237, 0.7105], ["Si", 0.8678, 0.617, 0.7135], ["O", 0.2185, 0.7877, 0.8797], ["Si", 0.7549, 0.9959, 0.6642], ["Al", 0.3789, 0.2676, 0.9212], ["Si", 0.5668, 0.0908, 0.8915], ["O", 0.5087, 0.4574, 0.9639], ["O", 0.0445, 0.0025, 0.6398], ["O", 0.6538, 0.2521, 0.884], ["N", 0.3628, 0.7277, 0.7493], ["Al", 0.6849, 0.0435, 0.9467], ["Si", 0.5229, 0.5324, 0.906], ["N", 0.939, 0.7025, 0.8052], ["N", 0.2152, 0.2765, 0.7906], ["Al", 0.4278, 0.0621, 0.8296], ["N", 0.4808, 0.3928, 0.6872], ["O", 0.7726, 0.9565, 0.7371], ["O", 0.4462, 0.2398, 0.8332], ["N", 0.3622, 0.6418, 0.9578]]}, "definitions": "The barrier for holes is the channel's valence edge less the insulator's, and that for electrons is the insulator's conduction edge less the channel's. By our own rule, the glass's valence edge passes over one filled level for every 20 anions, which in oxides usually puts it 0.2 to 0.7 eV under the highest, and with nitrogen can put it further. Its conduction edge passes over up to as many empty levels that are spread over fewer than ten atoms.", "run_times": ["r²SCAN and HSE06 on the channel's crystal (4 atoms): 11 s on 16 vCPUs (Intel Xeon).", "melt, quench and vibrations of the glass with PET-MAD, 6 runs (129 atoms): 1,195 to 3,846 s each on 4 vCPUs (AMD EPYC, Intel Xeon).", "r²SCAN relaxation of the glass in the DFT code, 6 runs (129 atoms): 140 to 285 s each on 16 vCPUs (AMD EPYC, Intel Xeon).", "levels of the glass in the DFT code, once with HSE06 and twice with dielectric-dependent PBE0, 6 runs (129 atoms): 256 to 453 s each on 16 vCPUs (AMD EPYC, Intel Xeon).", "melt and quench of the insulator on the channel with PET-MAD, 10 runs (305 atoms): 853 to 3,348 s each on 16 vCPUs (AMD EPYC, Intel Xeon).", "r²SCAN relaxation of the stack in the DFT code, 10 runs (395 atoms): 332 to 582 s each on 16 vCPUs (AMD EPYC, Intel Xeon)."]}